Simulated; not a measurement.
{"formula": "Ni2ZnGa", "space_group": "P4/mmm", "property": "optical response and colour of a metal", "method": {"name": "r²SCAN", "program": "dft", "known_error": "In our tests on 21 metals, its reflectance near 633 nm missed the measured one by 4 percentage points in the median, but by 19 to 28 in copper, TiN and AuAl₂, and in an earlier test by 38 in VN."}, "notes": ["The spectrum is that of independent particles, without local fields or spin–orbit coupling. The free electrons' damping isn't calculated, but taken as 0.1 eV. The transitions between bands are smeared by 0.1 eV, and their lifetimes, which would smooth peaks and dips, are left out.", "A reflectance is a flat surface's at normal incidence, and the colour is that of its mirror reflection in daylight. They and ε are means over polarisations. The film is free-standing and has that mean ε, and the sunlight is AM1.5G. The sphere is far smaller than the wavelength, and a value for a range is a mean over photon energy.", "The lowest plasmon is taken as the first energy at which ε₁ rises through zero with an ε₂ under 2, or under 5 if that zero is sharp. The strongest peak of energy loss can lie far higher. Over 8 eV ε₁ often grazes zero, so the plasmon can be many eV wide, and another zero could have counted. Its energy hasn't been tested against measurement."], "caution": "The crystal's structure or ground state is in some doubt; see the notes after the results.", "structure": {"cell": {"a": 3.847, "c": 3.175}, "sites": [["Ni", "2e", 0, 0.5, 0.5], ["Zn", "1a", 0, 0, 0], ["Ga", "1c", 0.5, 0.5, 0]], "relaxed_in": "r²SCAN", "starting_structure": "a calculated one from the Open Quantum Materials Database"}, "values": {"unscreened_plasma_energy_of_free_electrons_eV": 6.59, "least_unscreened_plasma_energy_over_polarisations_eV": 5.87, "polarisation_of_plasmon_and_onset": "along c", "lowest_plasmon_eV": 15.78, "interband_onset_eV": null, "reflectance_percent": {"450 nm": 44, "550 nm": 48, "633 nm": 57, "650 nm": 58}, "permittivity_at_633_nm": {"ε1": -5.7, "ε2": 12}, "interband_ε2": {"0.5 eV": 25, "0.75 eV": 14, "1 eV": 10, "1.25 eV": 11, "1.5 eV": 13, "2 eV": 11, "3 eV": 5.9, "5 eV": 9.1}, "plasmonic_quality_−ε1/ε2_at_633_nm": 0.46, "colour_CIELAB": {"L*": 76, "a*": 5, "b*": 7, "C*": 8}, "sunlight_absorbed_by_an_opaque_piece_percent": 38, "daylight_through_a_10_nm_film_percent": 39, "width_of_hyperbolic_range_eV": 0.0, "absorption_of_a_small_sphere_in_water_um2_per_um3": {"400 to 700 nm": 25, "700 to 1350 nm": 7.0}, "mean_interband_ε2_from_800_to_2500_nm": 13}, "ground_state": {"method": "r²SCAN", "program": "dft", "energy_above_hull_meV_per_atom": 11, "magnetic_order": "none"}, "notes_on_the_results": {"notes": ["The free electrons' plasma energy is 6.59 eV (5.9 across c and 7.8 along c). The plasmon is given for light polarised along c, where the crystal conducts best. That polarisation's ε₁ first rises through zero at 3.16 eV, but with an ε₂ of 6.4 that is too damped to count as a plasmon. The lowest zero that is sharp, or has little loss, is the plasmon at 15.78 eV.", "Up to 8 eV, the mean ε₂ of the transitions between bands has local peaks of 14 at 1.7 eV and 19 at 4.3 eV. For light polarised along c, the ε₂ of the transitions between bands is already over 1 at 0.3 eV, the lowest energy that is looked at, so no onset is given. A clear window, in which it stays under 1 just above the plasmon, is looked for only where the plasmon lies under 5 eV.", "At 633 nm, by axis, ε is −3.4 + 13i across c and −10 + 12i along c. Depending on the polarisation, it reflects 53% across c and 67% along c, a contrast of 15 points by the unrounded values.", "Between 0.5 and 5 eV, a small sphere of it in water absorbs with its most prominent peak at 2.92 eV, where its cross-section for each volume is 37 μm² per μm³ and ε is −3.0 + 7.3i for the polarisation that absorbs most. By 5 eV that cross-section has risen further, to 50. The sphere's plasmon needs ε₁ near −3.5 and a small ε₂.", "From 2.84 eV to 3.16 eV, ε₁ is negative for one polarisation and positive for another, and that is the widest of several such stretches. But to count as hyperbolic it has to be larger in size than ε₂ in both, and no such range is 0.05 eV wide. Within that stretch it comes nearest at 3.00 eV, where ε is 1.7 + 5.7i across c and −2.1 + 6.8i along c.", "The remaining notes are on the crystal's structure and ground state.", "Another structure of this formula, one from the Materials Project in space group Fm-3m, lies 8 meV per atom below the crystal."]}, "run_times": {"this_property": ["r²SCAN single point with independent-particle optics (4 atoms, 1,296 k-points, 648-point k-mesh for the optics, 58 bands, k·p interpolation between the k-points): 48 s on 4 vCPUs (Intel Xeon)."]}}